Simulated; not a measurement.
{"subject": "A step of wet etching: the Si–O bond of Si(OH)F₂–OSiH₃, attacked in water by F⁻, with 1 further water molecule", "context": "The cluster is a free molecule that stands for one site of SiO₂, with no lattice to hold it. The etchant is met in ammonium fluoride and buffered HF. Clusters and etchants are crossed systematically, so this needn't be a workable etch, and one step's rate isn't a film's etch rate.", "cluster_smiles": "O[Si:1](F)(F)[O:2][SiH3]", "etchant_smiles": "[F-:3]", "numbered_atoms": "1 is the centre, 2 leaves it, and 3 or an atom like it attacks. Protons on N, O, S and halogens are free to move, so the names are of the starting forms.", "total_charge": -1, "method": {"search": "A learned potential (OrbMol-v2), with a correction for the solvent that we fitted to DFT, searched at random for the complexes, intermediates and saddles, with protons passing directly or by way of the other molecules. It kept only paths on which the named etchant breaks the named bond, though a water may bind the centre too, and which leave the cluster's other bonds whole. So an attack by another of the molecules, on another bond or on a capping group may be faster. Most of that search ran on a quicker network that we taught to copy the potential, which then refined the lowest. All structures are closed shells, so no path by way of radicals, or of the solid's own electrons and holes, was searched.", "structures_and_vibrations": "B3LYP-D4 in PySCF, in a C-PCM continuum of water with SMD's radii (but at least 2 Å for metals), then converged the lowest candidates, followed each saddle downhill to both its ends by relaxations in short steps, and gave the vibrations, by differences of its forces. Its basis is def2-SVP on H to F, and def2-TZVP on heavier atoms without the main groups' f functions, with diffuse functions on N, chalcogens and halogens. Every structure, vibration and energy here is from DFT or beyond. ", "energies": "Final energies are single points by PySCF, in the def2-TZVPD basis with density fitting, in SMD's continuum of water at 25 °C, with SMD18's radii for Br and I and at least 2 Å for each metal. Elements past Kr have def2's scalar-relativistic core potentials, and there is no other relativity, no spin–orbit coupling and no counterpoise correction. The second continuum is C-PCM, with 1.2 times the van der Waals radii (1.32 Å for H, and at least 2.4 Å for metals) and no surface tensions. The values in a vacuum are on the same structures. There most ions with two or more negative charges don't bind their last electrons, which only the basis holds in. CCSD(T) is a composite estimate of its basis limit in a vacuum, with ωB97M-V's solvation energy added: Hartree–Fock in quadruple zeta, MP2's correlation extrapolated from triple and quadruple zeta (both by PySCF), and Psi4's DLPNO-CCSD(T) less its local MP2 in triple zeta, with its normal cut-offs, but for a tight one on pairs and looser ones on triples. The bases are jun-cc-pV(n+d)Z for H, B to F and Al to Cl, cc-pwCVnZ for the d block, and aug-cc-pwCVnZ less its highest diffuse shell for the heavier p block, with core potentials from Cu on. The d block's outer cores and the heavier p block's d shells are correlated, and other cores are frozen. On 14 small reactions of ours, the local approximation was 0.014 eV (0.6% of their mean size) from canonical CCSD(T) on average, and at most 0.04 eV (3%), and bound every complex a little too weakly.", "charges_and_bond_orders": "Charges, Wiberg's bond orders (both in intrinsic atomic orbitals) and frontier levels are ωB97M-V's in SMD. Atoms are numbered by their lines in that point's own structure, and angles are in degrees.", "free_energies": "A free energy adds to each method's energy the zero-point and thermal terms of a rigid rotor and harmonic oscillator, with Grimme's free-rotor entropy for soft modes, at 1 mol/L. Each state is the lowest arrangement that was found for it, with no symmetry number or entropy of conformers, so values are for one bond. Changes of conformer and of hydrogen bonds, the moves of protons away from an intermediate's centre or within the reactants' and products' complexes, and a metal's uptake of water are all taken to be fast.", "barriers_and_rates": "The barrier is the largest rise in free energy along the path, from the separate reactants, their complex, or any intermediate that is reached before that rise's top. B3LYP-D4, with estimated thermal terms, judges which minima off the path are so reached. But where such a minimum seemed deep enough to raise the barrier, and its way in lay within about 30 kJ/mol of that top, ωB97M-V at 25 °C settles it for all methods. Every method's barrier is along the path that is lowest by ωB97M-V, which needn't be its own lowest. Rates are Eyring's, with no tunnelling or recrossing. The continuum is that of pure water at 25 °C at every temperature, which is a rough stand-in for a hot or concentrated bath, and its own entropy is counted in the energy. Bringing molecules together costs a gas's entropy here, so a barrier from the separate reactants probably grows too fast with temperature, by roughly 15 kJ/mol in 100 K, and these rates give no reliable activation energy."}, "known_errors": "These calculations missed their check against measurements, in every method. On 31 measured rates of molecules in water, ωB97M-V's barriers are 13 kJ/mol (17%) off on average, which is over a hundredfold in rate. It orders 49 of 53 clearly different pairs of molecules' rates rightly, but its differences are about as far off as the measured ones are large. Against 19 etch rates of Si, Ge and their compounds, each taken as one site's barrier, it's 27 kJ/mol (30%) off, and orders only 16 of 21 clear pairs rightly, so it doesn't predict selectivities. Its 22 activation energies are 30 kJ/mol (51%) too low on average. No molecule tested an oxidation, fluoride's attack on Si, or any bond of Si or Ge but Si–O, and nothing tested HfO₂, ZrO₂, a low-k film or any III–V compound but AlN. For Si–O bonds, ωB97M-V's barriers are 13 kJ/mol (19%) too high on average for four methylsiloxanes with H₃O⁺ and OH⁻, but 30 (30%) too low against six etch rates of silica. The continuum alone hydrates a small ion too weakly, so with few waters the separate reactants lie too high, by tens of kJ/mol where there are none, and the levels above them are too low. The barrier can still be much higher, with so little water to carry a proton or hydrate the group that leaves. In our own tests, three new searches in place of the one, with an earlier and less thorough way of following them up, moved 102 barriers by 4 kJ/mol (6%) on average, 13 of them by over 10, and by at most 26. Converging and vibrating the structures again in a triple-zeta basis on every atom moved 21 smaller cases' barriers by 1.2 kJ/mol (1.4%) on average, and by at most 4. The forces leave out the grid's response. Adding it, on a finer grid, moved 34 structures' free energies by 0.3 kJ/mol on average (0.4% of a typical barrier), and by at most 3.", "separate_reactants": {"about": "The zero of every level is the cluster alone at 1 mol/L, and the etchant together with its waters at 1 mol/L, each in the continuum.", "cluster": {"centre": "Si2", "centre's_charge": 2.09, "centre's_neighbours": [{"atoms": "Si2–O5", "group": "O(Si), which leaves", "length_ang": 1.585, "bond_order": 0.78, "charge": -1.02, "hydrogen_bonds_accepted": 0}, {"atoms": "Si2–O1", "group": "OH", "length_ang": 1.609, "bond_order": 0.79, "charge": -0.91, "hydrogen_bonds_accepted": 0, "angle_from_the_leaving_atom": 111}, {"atoms": "Si2–F3", "group": "F", "length_ang": 1.598, "bond_order": 0.64, "charge": -0.58, "hydrogen_bonds_accepted": 0, "angle_from_the_leaving_atom": 110}, {"atoms": "Si2–F4", "group": "F", "length_ang": 1.598, "bond_order": 0.64, "charge": -0.58, "hydrogen_bonds_accepted": 0, "angle_from_the_leaving_atom": 110}], "highest_filled_eV": -11.554, "lowest_empty_eV": 0.622, "imaginary_modes_counted_as_real_per_cm": ["61i"]}, "etchant_with_its_waters": {"molecules": "F⁻ + H₂O", "highest_filled_eV": -10.599}}, "mechanism": "associative: the centre takes a new group, and the bond breaks afterwards", "lowest_path_found": [{"point": "the reactants' complex", "molecules": "Si₂H₃O₂F₂⁻ + HF + H₂O", "free_energy_at_25_C_kJ_per_mol": {"ωB97M-V": -22.4, "PBE0-D3(BJ)": -27.2, "r²SCAN-D4": -29.5, "LC-ωPBE-D3(BJ)": -20.2, "CCSD(T)": -23.9, "ωB97M-V in C-PCM": -26.8}, "energy_without_thermal_terms_by_ωB97M-V_kJ_per_mol": -58.4, "centre": "Si2", "centre's_charge": 2.02, "centre's_neighbours": [{"atoms": "Si2–O5", "group": "O(Si), which leaves", "length_ang": 1.614, "bond_order": 0.73, "charge": -1.03, "hydrogen_bonds_accepted": 0}, {"atoms": "Si2–O1", "group": "O", "length_ang": 1.568, "bond_order": 0.97, "charge": -1.03, "hydrogen_bonds_accepted": 2, "angle_from_the_leaving_atom": 116}, {"atoms": "Si2–F3", "group": "F", "length_ang": 1.615, "bond_order": 0.61, "charge": -0.59, "hydrogen_bonds_accepted": 0, "angle_from_the_leaving_atom": 106}, {"atoms": "Si2–F4", "group": "F", "length_ang": 1.615, "bond_order": 0.61, "charge": -0.59, "hydrogen_bonds_accepted": 0, "angle_from_the_leaving_atom": 106}]}, {"point": "saddle 1", "what": "Between the two ends of its descents, Si2–F7 forms.", "unstable_mode_per_cm": "122i", "that_mode_mostly_changes": ["Si2–F7"], "free_energy_at_25_C_kJ_per_mol": {"ωB97M-V": -10.1, "PBE0-D3(BJ)": -4.5, "r²SCAN-D4": -13.8, "LC-ωPBE-D3(BJ)": -1.7, "CCSD(T)": -7.0, "ωB97M-V in C-PCM": -8.4}, "energy_without_thermal_terms_by_ωB97M-V_kJ_per_mol": -58.8, "centre": "Si2", "centre's_charge": 2.04, "centre's_neighbours": [{"atoms": "Si2–O5", "group": "O(Si), which leaves", "length_ang": 1.607, "bond_order": 0.75, "charge": -1.02, "hydrogen_bonds_accepted": 0}, {"atoms": "Si2–O1", "group": "OH", "length_ang": 1.62, "bond_order": 0.79, "charge": -0.93, "hydrogen_bonds_accepted": 0, "angle_from_the_leaving_atom": 120}, {"atoms": "Si2–F3", "group": "F", "length_ang": 1.603, "bond_order": 0.63, "charge": -0.58, "hydrogen_bonds_accepted": 0, "angle_from_the_leaving_atom": 111}, {"atoms": "Si2–F4", "group": "F", "length_ang": 1.611, "bond_order": 0.61, "charge": -0.59, "hydrogen_bonds_accepted": 0, "angle_from_the_leaving_atom": 104}, {"atoms": "Si2–F7", "group": "F", "length_ang": 2.542, "bond_order": 0.1, "charge": -0.73, "hydrogen_bonds_accepted": 1, "angle_from_the_leaving_atom": 79}]}, {"point": "intermediate 1", "what": "an adduct", "molecules": "Si₂H₄O₂F₃⁻ + H₂O", "free_energy_at_25_C_kJ_per_mol": {"ωB97M-V": -56.4, "PBE0-D3(BJ)": -48.7, "r²SCAN-D4": -58.1, "LC-ωPBE-D3(BJ)": -48.6, "CCSD(T)": -56.5, "ωB97M-V in C-PCM": -55.4}, "energy_without_thermal_terms_by_ωB97M-V_kJ_per_mol": -108.3, "centre": "Si2", "centre's_charge": 2.0, "centre's_neighbours": [{"atoms": "Si2–O5", "group": "O(Si), which leaves", "length_ang": 1.674, "bond_order": 0.65, "charge": -1.01, "hydrogen_bonds_accepted": 1}, {"atoms": "Si2–O1", "group": "OH", "length_ang": 1.666, "bond_order": 0.72, "charge": -0.92, "hydrogen_bonds_accepted": 0, "angle_from_the_leaving_atom": 123}, {"atoms": "Si2–F3", "group": "F", "length_ang": 1.726, "bond_order": 0.48, "charge": -0.65, "hydrogen_bonds_accepted": 0, "angle_from_the_leaving_atom": 91}, {"atoms": "Si2–F4", "group": "F", "length_ang": 1.691, "bond_order": 0.51, "charge": -0.65, "hydrogen_bonds_accepted": 0, "angle_from_the_leaving_atom": 91}, {"atoms": "Si2–F7", "group": "F", "length_ang": 1.644, "bond_order": 0.59, "charge": -0.61, "hydrogen_bonds_accepted": 0, "angle_from_the_leaving_atom": 117}]}, {"point": "saddle 2", "what": "Between the two ends of its descents, Si2–O5 breaks and H9 moves from O1 to O5.", "unstable_mode_per_cm": "181i", "that_mode_mostly_changes": ["O5–H9", "Si2–O5"], "free_energy_at_25_C_kJ_per_mol": {"ωB97M-V": 24.3, "PBE0-D3(BJ)": 24.9, "r²SCAN-D4": 13.7, "LC-ωPBE-D3(BJ)": 35.9, "CCSD(T)": 22.5, "ωB97M-V in C-PCM": 24.0}, "energy_without_thermal_terms_by_ωB97M-V_kJ_per_mol": -17.6, "centre": "Si2", "centre's_charge": 2.09, "centre's_neighbours": [{"atoms": "Si2–O5", "group": "O(Si), which leaves", "length_ang": 2.585, "bond_order": 0.12, "charge": -1.07, "hydrogen_bonds_accepted": 2}, {"atoms": "Si2–O1", "group": "OH", "length_ang": 1.605, "bond_order": 0.82, "charge": -0.94, "hydrogen_bonds_accepted": 0, "angle_from_the_leaving_atom": 68}, {"atoms": "Si2–F3", "group": "F", "length_ang": 1.606, "bond_order": 0.63, "charge": -0.59, "hydrogen_bonds_accepted": 0, "angle_from_the_leaving_atom": 173}, {"atoms": "Si2–F4", "group": "F", "length_ang": 1.594, "bond_order": 0.64, "charge": -0.57, "hydrogen_bonds_accepted": 0, "angle_from_the_leaving_atom": 82}, {"atoms": "Si2–F7", "group": "F", "length_ang": 1.595, "bond_order": 0.64, "charge": -0.57, "hydrogen_bonds_accepted": 0, "angle_from_the_leaving_atom": 82}], "other_changing_bonds": [{"atoms": "O5–H9", "length_ang": 1.621, "bond_order": 0.14}]}, {"point": "the products' complex", "molecules": "SiH₂O₂F₃⁻ + SiH₄O", "free_energy_at_25_C_kJ_per_mol": {"ωB97M-V": -47.2, "PBE0-D3(BJ)": -41.1, "r²SCAN-D4": -50.5, "LC-ωPBE-D3(BJ)": -39.0, "CCSD(T)": -46.6, "ωB97M-V in C-PCM": -47.8}, "energy_without_thermal_terms_by_ωB97M-V_kJ_per_mol": -102.9, "centre": "Si2", "centre's_charge": 2.0, "centre's_neighbours": [{"atoms": "Si2–O5", "group": "OH(Si), which leaves", "length_ang": 3.871, "bond_order": 0, "charge": -0.94, "hydrogen_bonds_accepted": 0}, {"atoms": "Si2–O1", "group": "OH", "length_ang": 1.668, "bond_order": 0.71, "charge": -0.93, "hydrogen_bonds_accepted": 0}, {"atoms": "Si2–F3", "group": "F", "length_ang": 1.718, "bond_order": 0.5, "charge": -0.66, "hydrogen_bonds_accepted": 0}, {"atoms": "Si2–F4", "group": "F", "length_ang": 1.692, "bond_order": 0.5, "charge": -0.64, "hydrogen_bonds_accepted": 0}, {"atoms": "Si2–F7", "group": "F", "length_ang": 1.645, "bond_order": 0.58, "charge": -0.61, "hydrogen_bonds_accepted": 0}, {"atoms": "Si2–O8", "group": "OH", "length_ang": 1.678, "bond_order": 0.67, "charge": -0.88, "hydrogen_bonds_accepted": 1}]}], "barrier": {"at_25_C_kJ_per_mol": {"ωB97M-V": 80.8, "PBE0-D3(BJ)": 73.6, "r²SCAN-D4": 71.9, "LC-ωPBE-D3(BJ)": 84.4, "CCSD(T)": 78.9, "ωB97M-V in C-PCM": 79.4}, "range_over_the_methods_kJ_per_mol": 12.5, "that_range_as_percent_of_ωB97M-V's_barrier": 15, "by_ωB97M-V_it_runs": "from intermediate 1 to saddle 2", "its_parts_by_ωB97M-V_kJ_per_mol": {"energy_in_a_vacuum": 58.0, "the_continuum": 32.7, "zero_point_energy": -7.1, "thermal_enthalpy": -0.1, "minus_T_times_entropy": -2.7}, "the_same_rise_by_the_structures'_B3LYP-D4_kJ_per_mol": 80.0}, "rates": [{"celsius": 25, "barrier_by_ωB97M-V_kJ_per_mol": 80.8, "log10_of_the_rate_per_second_with_1_mol_per_L_of_etchant": {"ωB97M-V": -1.4, "PBE0-D3(BJ)": -0.1, "r²SCAN-D4": 0.2, "LC-ωPBE-D3(BJ)": -2.0, "CCSD(T)": -1.0, "ωB97M-V in C-PCM": -1.1}, "log10_of_the_dilute_rate_constant_from_the_separate_reactants_by_ωB97M-V_L_per_mol_s": 8.5}, {"celsius": 80, "barrier_by_ωB97M-V_kJ_per_mol": 80.8, "log10_of_the_rate_per_second_with_1_mol_per_L_of_etchant": {"ωB97M-V": 0.9, "PBE0-D3(BJ)": 2.0, "r²SCAN-D4": 2.2, "LC-ωPBE-D3(BJ)": 0.4, "CCSD(T)": 1.2, "ωB97M-V in C-PCM": 1.1}}], "net_reaction": {"about": "That bond's reaction with the neutral reagent, between separate molecules in the continuum with no explicit water, each at 1 mol/L but for water, which is pure. Against eight measured equilibria, ωB97M-V's net reactions are 28 kJ/mol (109%) too favourable for the four in which HF replaces a borate's OH, and 6 (47%) off on average for the rest. Against the NBS tables (Wagman et al., J. Phys. Chem. Ref. Data 11, Suppl. 2, 1982), ωB97M-V in SMD hydrates a lone HF 14 kJ/mol (43%) too weakly, and a water 4 kJ/mol (16%) too strongly, which by itself makes the side with HF too high.", "smiles": "F + O[Si](F)(F)O[SiH3] >> O[SiH3] + O[Si](F)(F)F", "free_energy_at_25_C_kJ_per_mol": {"ωB97M-V": -18.7, "PBE0-D3(BJ)": -17.5, "r²SCAN-D4": -22.7, "LC-ωPBE-D3(BJ)": -14.8, "CCSD(T)": -18.5, "ωB97M-V in C-PCM": -15.3}, "energy_without_thermal_terms_by_ωB97M-V_kJ_per_mol": -12.4}, "other_saddles_or_held_points": {"about": "These are the structures' own B3LYP-D4 energies, with no thermal terms, above the reactants' complex. None is on the paths above.", "list": [{"between": ["intermediate 1", "an adduct"], "is_a_saddle": true, "energy_kJ_per_mol": 14.0, "changing_bonds_ang": ["Si–O 2.41"]}, {"between": ["the products' complex", "an adduct"], "is_a_saddle": true, "energy_kJ_per_mol": 78.1, "changing_bonds_ang": ["Si–O 1.97", "O–H 1.17", "O–H 1.26"]}]}, "starts_in_the_search": 11424, "series": ["Si–OSiH₃, with OH or F on the centre, in which what changes is the number of F groups on the centre", "Si(OH)F₂–OSiH₃ with each etchant"], "structures_ang": {"the separate cluster": ["O -1.799 0.250 1.042", "Si -0.204 0.268 1.256", "F 0.288 1.692 1.790", "F 0.234 -0.749 2.408", "O 0.548 -0.094 -0.092", "Si 0.784 -0.392 -1.704", "H -2.414 0.453 1.764", "H -0.520 -0.711 -2.328", "H 1.712 -1.537 -1.819", "H 1.371 0.819 -2.318"], "the reactants' complex": ["O -0.948 0.901 -0.645", "Si 0.604 1.077 -0.793", "F 1.091 1.060 -2.333", "F 1.123 2.523 -0.294", "O 1.512 -0.008 -0.017", "Si 1.652 -1.403 0.850", "F -2.732 2.049 -1.718", "O -1.950 -0.659 1.330", "H -1.937 1.555 -1.257", "H 1.377 -1.130 2.279", "H 3.041 -1.890 0.690", "H 0.701 -2.417 0.336", "H -1.942 -1.560 0.974", "H -1.592 -0.098 0.596"], "saddle 1": ["O -0.287 -2.379 0.858", "Si 0.761 -1.587 -0.090", "F 1.923 -0.833 0.717", "F 1.577 -2.776 -0.807", "O 0.221 -0.686 -1.307", "Si -0.755 0.630 -1.594", "F -0.709 0.067 1.163", "O 0.491 2.157 2.040", "H -0.809 -1.670 1.308", "H -0.688 0.817 -3.065", "H -2.159 0.360 -1.222", "H -0.231 1.850 -0.947", "H 0.024 1.342 1.686", "H 0.641 2.708 1.259"], "intermediate 1": ["O -1.748 -1.239 1.449", "Si -0.993 -0.899 0.002", "F -2.175 0.303 -0.368", "F 0.145 -2.108 0.324", "O 0.228 0.239 -0.130", "Si 0.202 1.865 -0.441", "F -1.426 -1.689 -1.373", "O 2.857 -0.713 0.154", "H -2.529 -0.693 1.615", "H -0.555 2.602 0.598", "H 1.617 2.308 -0.413", "H -0.367 2.156 -1.778", "H 2.833 -1.671 0.289", "H 1.911 -0.460 0.073"], "saddle 2": ["O 1.385 1.581 -0.529", "Si 0.371 1.003 -1.630", "F 0.733 1.797 -2.978", "F 0.531 -0.516 -2.083", "O 0.050 -0.111 0.680", "Si -1.304 0.041 1.541", "F -1.183 1.317 -1.460", "O 1.394 -2.368 0.498", "H 1.104 1.057 0.291", "H -1.693 1.470 1.760", "H -2.483 -0.616 0.895", "H -1.189 -0.570 2.903", "H 0.864 -1.516 0.561", "H 1.420 -2.568 -0.449"], "the products' complex": ["O -0.637 -2.320 1.149", "Si 0.687 -1.490 0.567", "F 1.359 -2.925 -0.097", "F 0.064 -0.054 1.210", "O -0.103 1.738 -1.418", "Si -0.988 2.518 -0.266", "F 2.007 -1.349 1.538", "O 0.738 -0.749 -0.938", "H -0.617 -3.267 0.948", "H -2.160 1.722 0.179", "H -1.474 3.764 -0.911", "H -0.179 2.891 0.922", "H 0.220 0.817 -1.225", "H 1.083 -1.296 -1.659"]}, "run_times": ["search by a learned potential (OrbMol-v2) plus a model of solvation (14 atoms): 1,545 s on 16 vCPUs (AMD EPYC).", "convergence of saddles, with the descents to their ends, by B3LYP-D4 in C-PCM water, in PySCF, 6 runs (14 atoms): 107 to 467 s each on 4 vCPUs (AMD EPYC, Intel Xeon).", "relaxation of the lowest candidates by B3LYP-D4 in C-PCM water, in PySCF, 8 runs (2 to 14 atoms): 12 to 505 s each on 4 vCPUs (AMD EPYC, Intel Xeon).", "vibrations by B3LYP-D4 in C-PCM water, in PySCF, 5 runs (14 atoms): 133 to 149 s each on 16 vCPUs (AMD EPYC).", "def2-TZVPD single points in PySCF, in four functionals in SMD water, and in ωB97M-V also in C-PCM and a vacuum, 11 runs (2 to 14 atoms): 11 to 295 s each on 4 vCPUs (AMD EPYC, Intel Xeon).", "search by a learned potential (OrbMol-v2) plus a model of solvation, 5 runs (2 to 10 atoms): 11 to 237 s each on 4 vCPUs (AMD EPYC, Intel Xeon).", "vibrations by B3LYP-D4 in C-PCM water, in PySCF, 5 runs (2 to 10 atoms): 7 to 150 s each on 4 vCPUs (AMD EPYC, Intel Xeon)."]}